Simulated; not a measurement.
{"formula": "Co3Sn2S2", "space_group": "R-3m", "property": "phonon spectrum", "method": {"name": "harmonic phonons by finite displacements in r²SCAN", "program": "The DFT code for the forces and phonopy 4.13 for the interpolation, with our own scripts for the force constants and sums", "known_error": "In our tests on crystals that r²SCAN makes magnetic metals, the highest optical frequency at Γ, without any longitudinal shift, was typically 4% from the measured one and at worst 19% (12 crystals), but it gave a stable ferromagnet (hcp Co) a large imaginary mode in two programs."}, "notes": ["The force constants are from frozen waves at 4 distinct wavevectors, on a superlattice that is at least 10 Å across.", "The electrons are smeared by 0.15 eV, which weakens any anomaly that comes from the Fermi surface.", "The sums over the modes are given whether or not the crystal survives to each temperature, and leave out anharmonicity, thermal expansion, the electrons' part and the spins' part.", "The k-points can move a metal's low modes far: in our tests a denser mesh raised one by half in one metal, and made a large imaginary one real in another.", "The spectrum is that of this magnetic state, and weak moments that the real metal lacks could hide an instability.", "An instability that the Fermi surface causes between the calculated wavevectors could be missed, as could a weak one to a uniform strain.", "The Debye temperature is that of a Debye spectrum with the same mean frequency, and can lie far from the usual one, which rests on the sound waves.", "The dispersion's lines are in the reciprocal axes of the conventional cell, and run from Γ up to the wave that doubles the primitive cell. A point with * is interpolated, which is least sure for the lowest branches, and can make a real mode imaginary.", "Wavevectors q are in the reciprocal axes of the conventional cell.", "The values leave out spin–orbit coupling.", "The remaining notes are on the crystal's structure and ground state.", "r²SCAN can give a metal moments that are too large, or that the real one lacks, and can choose the wrong order.", "r²SCAN puts the magnetic metals Cr, Fe and Co too low in energy beside many of their compounds, so this crystal's energy above the hull may be too high."], "caution": "Some of these results are doubtful; see the notes after them.", "structure": {"cell": {"a": 5.362, "c": 13.012}, "sites": [["Co", "9d", 0.5, 0, 0.5], ["Sn", "3a", 0, 0, 0], ["Sn", "3b", 0, 0, 0.5], ["S", "6c", 0, 0, 0.2805]], "relaxed_in": "r²SCAN", "starting_structure": "a measured one from the Crystallography Open Database"}, "values": {"has_imaginary_modes": false, "highest_frequency_cm-1": 420, "optical_frequencies_at_gamma_cm-1": [85, 109, 109, 120, 157, 157, 164, 164, 178, 248, 248, 268, 320, 320, 391, 391, 415, 420], "frequencies_at_zone_boundary_cm-1": {"q = (0, 1/2, 1)": [64, 91, 99, 114, 122, 129, 132, 133, 152, 163, 173, 178, 191, 198, 245, 330, 358, 373, 384, 410, 410], "q = (1/2, 0, 1/2)": [72, 80, 97, 116, 118, 119, 139, 146, 149, 175, 177, 189, 189, 194, 251, 325, 349, 364, 392, 411, 418], "q = (0, 0, 3/2)": [85, 85, 85, 99, 99, 105, 125, 125, 162, 164, 164, 166, 248, 248, 275, 320, 320, 395, 395, 407, 407]}, "dispersion_cm-1": {"(ζ, 0, 0)": {"ζ = 0": [0, 0, 0, 85, 109, 109, 120, 157, 157, 164, 164, 178, 248, 248, 268, 320, 320, 391, 391, 415, 420], "ζ = 3/8*": [65, 69, 93, 107, 114, 122, 134, 152, 152, 165, 165, 181, 209, 209, 251, 325, 343, 373, 390, 414, 417], "ζ = 3/4*": [67, 83, 101, 104, 113, 115, 130, 138, 141, 160, 162, 178, 227, 232, 259, 322, 338, 380, 393, 408, 413], "ζ = 9/8*": [69, 71, 89, 105, 106, 111, 133, 134, 138, 160, 163, 176, 243, 243, 267, 323, 326, 391, 391, 407, 413], "ζ = 3/2": [64, 91, 99, 114, 122, 129, 132, 133, 152, 163, 173, 178, 191, 198, 245, 330, 358, 373, 384, 410, 410]}, "(ζ, ζ, 0)": {"ζ = 0": [0, 0, 0, 85, 109, 109, 120, 157, 157, 164, 164, 178, 248, 248, 268, 320, 320, 391, 391, 415, 420], "ζ = 1/6*": [54, 59, 91, 91, 114, 119, 125, 154, 155, 157, 166, 179, 219, 232, 251, 325, 335, 378, 390, 416, 417], "ζ = 1/4*": [66, 79, 100, 101, 121, 127, 142, 148, 149, 153, 178, 183, 190, 218, 237, 329, 347, 369, 389, 413, 416], "ζ = 1/3*": [67, 95, 99, 113, 122, 125, 143, 144, 152, 161, 163, 179, 196, 220, 221, 331, 358, 362, 388, 411, 413], "ζ = 1/2": [64, 91, 99, 114, 122, 129, 132, 133, 152, 163, 173, 178, 191, 198, 245, 330, 358, 373, 384, 410, 410]}, "(0, 0, ζ)": {"ζ = 0": [0, 0, 0, 85, 109, 109, 120, 157, 157, 164, 164, 178, 248, 248, 268, 320, 320, 391, 391, 415, 420], "ζ = 3/8*": [29, 29, 48, 92, 108, 108, 118, 156, 156, 160, 160, 178, 248, 248, 269, 321, 321, 391, 391, 412, 419], "ζ = 3/4*": [55, 55, 76, 107, 107, 113, 116, 144, 144, 161, 161, 178, 247, 247, 272, 322, 322, 392, 392, 407, 416], "ζ = 9/8*": [76, 76, 84, 103, 103, 107, 130, 130, 144, 163, 163, 175, 247, 247, 274, 321, 321, 394, 394, 405, 411], "ζ = 3/2": [85, 85, 85, 99, 99, 105, 125, 125, 162, 164, 164, 166, 248, 248, 275, 320, 320, 395, 395, 407, 407]}}, "density_of_states": {"bin_width_cm-1": 25, "percent_of_modes": [0, 1, 6, 6, 16, 11, 13, 7, 4, 6, 2, 0, 2, 6, 4, 7, 10]}, "mean_frequency_cm-1": 212, "mean_frequency_by_element_cm-1": {"Co": 202, "Sn": 118, "S": 321}, "debye_temperature_of_the_mean_frequency_K": 407, "widest_gap_cm-1": 45, "branch_groups": [{"branches": 15, "range_cm-1": [0, 275], "kinetic_energy_percent": {"Co": 50, "Sn": 40}}, {"branches": 4, "range_cm-1": [320, 395], "kinetic_energy_percent": {"S": 78, "Co": 21}}, {"branches": 2, "range_cm-1": [405, 420], "kinetic_energy_percent": {"S": 70, "Co": 29}}], "zero_point_energy_meV_per_atom": 39.4, "vibrational_free_energy_meV_per_atom": {"50 K": 39, "100 K": 36, "200 K": 20, "298 K": -6, "600 K": -126, "1000 K": -345}, "vibrational_entropy_J_per_K_mol_atoms": {"50 K": 2.6, "100 K": 9.2, "200 K": 21.0, "298 K": 29.5, "600 K": 46.0, "1000 K": 58.5}, "isochoric_heat_capacity_J_per_K_mol_atoms": {"50 K": 5.9, "100 K": 13.4, "200 K": 20.1, "298 K": 22.5, "600 K": 24.3, "1000 K": 24.7}, "isochoric_specific_heat_at_298_K_J_per_g_K": 0.329, "mean_on_site_force_constant_N_per_m": {"Co": 173, "Sn": 109, "S": 213}, "rms_displacement_along_one_axis_at_298_K_Å": {"Co": 0.077, "Sn": 0.082, "S": 0.071}, "rms_displacement_along_one_axis_at_0_K_Å": {"Co": 0.042, "Sn": 0.037, "S": 0.044}, "rms_displacement_by_axis_at_298_K_Å": {"Co": {"c": 0.079, "perpendicular to c": 0.076}, "Sn": {"c": 0.089, "perpendicular to c": 0.078}, "S": {"c": 0.062, "perpendicular to c": 0.074}}}, "measured": ["Measured: highest zone-centre phonon 385.1 cm⁻¹ (Helicity-resolved Raman scattering at room temperature)."], "ground_state": {"method": "r²SCAN", "program": "dft", "energy_above_hull_meV_per_atom": 20, "magnetic_order": "ferromagnetic", "kind_of_order_is_decided_in_this_method": false}, "notes_on_the_results": {"notes": ["The zone's boundary is listed only where a wave doubles the cell. The softest mode there has 97% of its kinetic energy on Sn. Sn moves furthest.", "It's calculated as a metal, without LO–TO splitting, so if the real crystal has a gap, the top of each band of modes may be too low.", "The forces are those of its calculated ferromagnetic order at 0 K.", "The remaining notes are on the crystal's structure and ground state.", "The magnetic order is undecided, since the lowest states are too close to rank with confidence."]}, "run_times": {"this_property": ["r²SCAN single point (7 atoms, 10×10×10 k-mesh, spin-polarised): 55 s on 4 vCPUs (Intel Xeon).", "r²SCAN single point, 29 runs (spin-polarised): from 56 s (7 atoms, 10×10×10 k-mesh) to 4.4 min (14 atoms, 500 k-points) on 16 vCPUs (Intel Xeon), summing to 72 min.", "phonopy, phonon spectrum and thermal properties from given force constants (7 atoms): 2 s on 4 vCPUs (AMD EPYC).", "phonopy, phonon density of states from given force constants (7 atoms): 2 s on 4 vCPUs (AMD EPYC).", "phonopy, phonon dispersion from given force constants (7 atoms): 2 s on 4 vCPUs (AMD EPYC).", "Together these used 19 vCPU-hours."]}}